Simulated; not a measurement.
{"series": "W(110) | 7 atomic planes of N-terminated TiN(111) | another conductor", "what_changes": "that conductor, and with it the match of the lattices", "about": "These values are gathered from the members' own records, and the series may have further members that aren't given here. A pair of members is compared in the methods that have both. The methods disagree on it if two put it in opposite orders, each by more than any stated margin, and it's otherwise too close to tell if one is within that margin. Signs are counted likewise. A percentage is null where the mean size is within the margin. Agreement between methods doesn't show that they're right.", "quantities": [{"quantity": "the specific resistance at 300 K, in fΩ m²", "methods_and_checks": ["Landauer transmission at zero bias between perfect leads, by plane-wave DFT, with every method on one structure. The value is 1/G − (1/G₁ + 1/G₂)/2, where G₁ and G₂ are the ballistic conductances of the two leads alone. This method missed its lab check. On sharp joins of 27 pairs of elemental metals, the main method differed from the resistances measured in cold, mostly sputtered multilayers by a factor of 1.8 on average, with 16 too high, and several off by over threefold. A magnet counted by a quarter of the sum of its two spins' resistances. Without the 4 pairs that mix most in those samples the mean factor was 1.6. Where two pairs' measurements differ by over 75%, it ordered them rightly 83% of the time. Through a layer of h-BN it was many orders of magnitude under the one measurement, whose transferred sheet may not have been in clean contact. We found no usable measurement for a conducting liner, a residue or a compound's join."], "members": [{"member": "Cu(111)", "note": "10:9:12 cells of W:TiN:Cu, with their closest rows of metal atoms 0° and 29° apart and strains of up to 2.2%. Other forms, in r²SCAN: 11.1 (0.02 J/m² higher).", "r²SCAN": 11.1, "PBEsol": 9.51, "LAK": 12.4, "PBEsol+SOC": 9.63}, {"member": "Mo(110)", "note": "10:9:10 cells of W:TiN:Mo, with their closest rows of metal atoms 0° apart and strains of up to 1.1%.", "r²SCAN": 2.59, "PBEsol": 2.47, "LAK": 2.69, "PBEsol+SOC": 2.74}, {"member": "NiSi(010)", "note": "4:15:16 cells of NiSi:TiN:W, with their closest rows of metal or Si atoms 0° apart and strains of up to 4.1%. In r²SCAN, PBEsol and LAK: a crystal's potential in the slab strays from its bulk's by over 0.15 eV somewhere, so the slab may be too short. Other forms, in r²SCAN: 6.4 (0.02 J/m² higher).", "r²SCAN": 7.32, "PBEsol": 6.67, "LAK": 7.76}, {"member": "Ru(0001)", "note": "10:9:12 cells of W:TiN:Ru, with their closest rows of metal atoms 0° and 29° apart and strains of up to 3.1%.", "r²SCAN": 2.6, "PBEsol": 2.42, "LAK": 2.7}, {"member": "W(110)", "note": "10:9:10 cells of W:TiN:W, with their closest rows of metal atoms 0° apart and strains of up to 1.3%.", "r²SCAN": 2.41, "PBEsol": 2.33, "LAK": 2.45, "PBEsol+SOC": 3.01}], "agreement": {"margin": 0.02, "all methods": {"on_each_member's_sign": {"agree": 5, "disagree": 0}, "on_each_pair's_order": {"agree": 8, "disagree": 1, "too_close_to_tell": 1}}, "PBEsol against r²SCAN": {"on_each_member's_sign": {"agree": 5, "disagree": 0}, "on_each_pair's_order": {"agree": 9, "disagree": 0, "too_close_to_tell": 1}, "mean_difference": -0.524, "mean_absolute_difference_as_percent_of_the_mean_size": 10.1, "mean_absolute_difference_in_changes_between_members_as_percent_of_their_mean_size": 16.1}, "LAK against r²SCAN": {"on_each_member's_sign": {"agree": 5, "disagree": 0}, "on_each_pair's_order": {"agree": 9, "disagree": 0, "too_close_to_tell": 1}, "mean_difference": 0.396, "mean_absolute_difference_as_percent_of_the_mean_size": 7.6, "mean_absolute_difference_in_changes_between_members_as_percent_of_their_mean_size": 12.9}, "PBEsol+SOC against r²SCAN": {"on_each_member's_sign": {"agree": 3, "disagree": 0}, "on_each_pair's_order": {"agree": 2, "disagree": 1}, "mean_difference": -0.24, "mean_absolute_difference_as_percent_of_the_mean_size": 13.8, "mean_absolute_difference_in_changes_between_members_as_percent_of_their_mean_size": 23.8}}}, {"quantity": "the work of adhesion (the least, where several interfaces were parted), in J/m²", "methods_and_checks": ["Plane-wave DFT, at 0 K, with the other methods as single points. Works of adhesion missed our lab check, on 12 similar pairs, nearly all with Cu. Clean cells at 0 K differed from the measurements, most of which were made hot, by 99% of their size on average (10 too high)."], "members": [{"member": "Cu(111)", "note": "10:9:12 cells of W:TiN:Cu, with their closest rows of metal atoms 0° and 29° apart and strains of up to 2.2%.", "r²SCAN": 2.1, "PBEsol": 2.41, "RPBE": 1.18}, {"member": "Mo(110)", "note": "10:9:10 cells of W:TiN:Mo, with their closest rows of metal atoms 0° apart and strains of up to 1.1%.", "r²SCAN": 4.52, "PBEsol": 5.53, "RPBE": 3.8}, {"member": "NiSi(010)", "note": "4:15:16 cells of NiSi:TiN:W, with their closest rows of metal or Si atoms 0° apart and strains of up to 4.1%.", "r²SCAN": 2.6, "PBEsol": 3.0, "RPBE": 1.84}, {"member": "Ru(0001)", "note": "10:9:12 cells of W:TiN:Ru, with their closest rows of metal atoms 0° and 29° apart and strains of up to 3.1%.", "r²SCAN": 2.63, "PBEsol": 3.32, "RPBE": 1.87}, {"member": "W(110)", "note": "10:9:10 cells of W:TiN:W, with their closest rows of metal atoms 0° apart and strains of up to 1.3%.", "r²SCAN": 4.44, "PBEsol": 5.42, "RPBE": 3.72}], "agreement": {"margin": 0.05, "all methods": {"on_each_member's_sign": {"agree": 5, "disagree": 0}, "on_each_pair's_order": {"agree": 9, "disagree": 0, "too_close_to_tell": 1}}, "PBEsol against r²SCAN": {"on_each_member's_sign": {"agree": 5, "disagree": 0}, "on_each_pair's_order": {"agree": 9, "disagree": 0, "too_close_to_tell": 1}, "mean_difference": 0.678, "mean_absolute_difference_as_percent_of_the_mean_size": 20.8, "mean_absolute_difference_in_changes_between_members_as_percent_of_their_mean_size": 29.6}, "RPBE against r²SCAN": {"on_each_member's_sign": {"agree": 5, "disagree": 0}, "on_each_pair's_order": {"agree": 9, "disagree": 0, "too_close_to_tell": 1}, "mean_difference": -0.776, "mean_absolute_difference_as_percent_of_the_mean_size": 23.8, "mean_absolute_difference_in_changes_between_members_as_percent_of_their_mean_size": 6.6}}}]}